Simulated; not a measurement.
{"reaction": "AlHMe2 + H2O → AlMe2(OH) + H2", "what": "Exchange of H in hydridodimethylaluminium (DMAH) with H2O, in the gas", "ligands": {"Me": "methyl", "OH": "hydroxo"}, "about": "Each species is calculated as one uncharged molecule in vacuum, in its lowest form found, whatever its form in a real solid, liquid or vapour. Molecules are chosen to fill series, and some have never been made.", "series": ["Exchange of X in AlMe2X with H2O, in the gas", "Exchange of H in AlHMe2 with a co-reactant, in the gas"], "method": {"program": "The DFT code, in Gaussian basis sets, with all electrons and scalar relativity (X2C).", "structures": "Shapes, conformers and spins were searched with the learned potential OrbMol-v2. The lowest few of each spin were then relaxed in PBE0-D3(BJ), which also gave the harmonic vibrations. That used x2c-TZVPPall on C and H, and the energies' basis on other atoms.", "energies": "Single points on those structures, each with a search for lower electronic states, in x2c-TZVPPall (quadruple zeta from K on) with added diffuse functions, and with no counterpoise correction. Open shells are unrestricted, and so is a singlet where that lowers it. Each species has the spin that is lowest in ωB97M-V, which is the main method. ωB97M(2) is a double hybrid.", "CCSD(T)": "On restricted Hartree–Fock orbitals, in x2c-TZVPPall, plus MP2's change on going to x2c-QZVPPall with added diffuse functions. Hf to Hg instead have cc-pwCVTZ-PP and cc-pwCVQZ-PP, with core potentials. The valence is correlated, with any shells just under it, and the rest is frozen. It isn't extrapolated to a complete basis.", "thermal_terms": "An ideal gas at 1 bar, of rigid rotors with PBE0-D3(BJ)'s unscaled harmonic vibrations. The entropy of modes under about 100 cm⁻¹ is damped by Grimme's formula. Only one conformer counts, so entropies and free energies of floppy molecules are rough. All the methods share these terms, and the spin–orbit shift.", "charges_and_bond_orders": "Intrinsic charges and spin populations come from the DFT code's own form of intrinsic atomic orbitals, and bond orders are Wiberg–Mayer indices in similar orbitals.", "spin_orbit_coupling": "Only degenerate radicals' first-order lowering is counted, from their PBE0 orbitals, or for a free atom from the DFT code's built-in PBE atom."}, "check_against_measurements": "This reaction counts as unchecked, as the check had too few cases like it. On 30 measured exchange enthalpies (nearly all the mean, per ligand, of replacing all of a centre's halides, methyls or hydrides with HF or water), ωB97M-V is off by a mean of 5 kJ/mol (11%), and passes the marks that were set beforehand.", "check_of_the_search": "Of 139 random reactions that were searched again, with 2.5 times the effort and other random starts, 0 of 263 species and 2 of 32 saddles came out over 4 kJ/mol lower. The largest fall in a barrier was 41 kJ/mol (13%). The reaction enthalpies moved by a mean of 0.1 kJ/mol (0.04%). That leaves out 1 whose repeat hadn't ended.", "products_less_reactants": {"enthalpy_at_298_K_kJ_per_mol": {"ωB97M-V": -130.5, "PBE0-D3(BJ)": -123.4, "r²SCAN-D4": -137.6, "ωB97M(2)": -130.1, "CCSD(T)": -133.2}, "agreement": "The 5 values agree on its sign. They span 14 kJ/mol, or 11% of ωB97M-V's.", "its_parts_kJ_per_mol": {"ωB97M-V electronic energy": -122.2, "spin–orbit shift": 0.0, "PBE0-D3(BJ) zero-point energy": -10.1, "heating to 298 K": 1.8}, "PBE0-D3(BJ)_entropy_at_298_K_J_per_mol_K": -23, "ωB97M-V_Gibbs_energy_at_1_bar_kJ_per_mol": {"298 K": -124, "500 K": -120, "700 K": -117}, "D3(BJ)_dispersion's_part_of_PBE0's_value_kJ_per_mol": -1.7}, "barrier": {"path": "One step, in the reactant's spin, in which one molecule of the co-reactant binds to the centre, and passes a hydrogen to the leaving ligand's donor atom. No other mechanism was searched, and one may be faster. Any complex of the two reactants isn't calculated here. Where a Lewis acid meets a base such as NH3 or H2O, the barrier from their complex can be higher by 100 kJ/mol or more.", "search": "It's the lowest found in 16 tries with the learned potential OrbMol-v2, refined in PBE0-D3(BJ). Only the potential's own saddle, which lies close by, was followed downhill to both sides.", "check_against_measurements": "This kind of step is unchecked, as the check had no such case. A check on 9 measured activation energies (of β-hydride elimination from alkyls of B, Al and Ga, and of the decay of SiH4, Si2H6 and GeH4) missed its marks, as only 5 gave a saddle in PBE0. With ωB97M-V added for such saddles, 9 of the same cases give one, and ωB97M-V is off by a mean of 10 kJ/mol (6.3%), and most on Si2H6, whose saddle lies under its products. Its changes between like molecules are 83% off, and too few are clear for a verdict.", "notes": ["The saddle lies below the separate reactants, which first bind to each other."], "from_the_separate_reactants_to_the_saddle_without_tunnelling": {"enthalpy_at_298_K_kJ_per_mol": {"ωB97M-V": -24.8, "PBE0-D3(BJ)": -34.1, "r²SCAN-D4": -46.6, "ωB97M(2)": -21.3, "CCSD(T)": -21.7}, "agreement": "The 5 values agree on its sign. They span 25 kJ/mol, or 102% of ωB97M-V's.", "its_parts_kJ_per_mol": {"ωB97M-V electronic energy": -20.3, "spin–orbit shift": 0.0, "PBE0-D3(BJ) zero-point energy": 2.0, "heating to 298 K": -6.5}, "PBE0-D3(BJ)_entropy_at_298_K_J_per_mol_K": -149, "ωB97M-V_Gibbs_energy_at_1_bar_kJ_per_mol": {"298 K": 20, "500 K": 50, "700 K": 79}, "D3(BJ)_dispersion's_part_of_PBE0's_value_kJ_per_mol": -5.6}, "saddle_in_PBE0-D3(BJ)": {"imaginary_wavenumber_cm⁻¹": 1179, "breaking": [{"bond": "O–H", "length_Å": 1.216, "order": 0.4}, {"bond": "Al–H", "length_Å": 1.785, "order": 0.41}], "forming": [{"bond": "H–H", "length_Å": 1.074, "order": 0.36}, {"bond": "Al–O", "length_Å": 1.888, "order": 0.44}], "moving_hydrogen's_intrinsic_charge_e": 0.28, "centre's_intrinsic_charge_e": 1.17, "atoms_Å": "Al 0.000 0.000 0.000; H -1.291 -0.512 -1.121; C -0.667 1.330 1.263; H -1.693 1.133 1.587; H -0.653 2.334 0.831; H -0.042 1.367 2.161; C 1.721 0.080 -0.903; H 2.543 0.090 -0.180; H 1.878 -0.774 -1.566; H 1.819 0.988 -1.505; O -0.481 -1.759 0.488; H -1.149 -1.322 -0.429; H -1.010 -1.901 1.276"}}, "rates": {"method": "Transition-state theory for this one path, with no tunnelling or recrossing, for a free precursor molecule in 100 Pa of the co-reactant. It's capped where the step or its reverse would outrun the collisions of hard spheres 5 Å across. Where the two bind by over about 90 kJ/mol, most of the precursor can be held as their complex, and reacts more slowly than this. It's the forward rate alone, in the high-pressure limit, so a small molecule at a reactor's pressure can be far slower, and a surface far faster. The rates aren't checked against measurements, and an error of 10 kJ/mol changes one 8-fold at 300 °C. The methods share their entropies, whose error can be tenfold too, and isn't in the spread.", "200 °C": {"log10_of_the_rate_per_s": {"ωB97M-V": 5.0, "PBE0-D3(BJ)": 6.0, "r²SCAN-D4": 7.0, "ωB97M(2)": 4.6, "CCSD(T)": 4.6}, "spread_across_methods_in_powers_of_ten": 2.4, "at the cap that the reactants' meeting sets": ["r²SCAN-D4"], "in_ωB97M-V": {"set_by": "the saddle", "ΔH_kJ_per_mol": -25, "log10_of_the_prefactor_of_exp(−ΔH/RT)_per_s": 2.2}}, "300 °C": {"log10_of_the_rate_per_s": {"ωB97M-V": 4.6, "PBE0-D3(BJ)": 5.4, "r²SCAN-D4": 6.6, "ωB97M(2)": 4.3, "CCSD(T)": 4.3}, "spread_across_methods_in_powers_of_ten": 2.3, "in_ωB97M-V": {"set_by": "the saddle", "ΔH_kJ_per_mol": -25, "log10_of_the_prefactor_of_exp(−ΔH/RT)_per_s": 2.3}}, "400 °C": {"log10_of_the_rate_per_s": {"ωB97M-V": 4.3, "PBE0-D3(BJ)": 5.0, "r²SCAN-D4": 6.0, "ωB97M(2)": 4.1, "CCSD(T)": 4.1}, "spread_across_methods_in_powers_of_ten": 2.0, "in_ωB97M-V": {"set_by": "the saddle", "ΔH_kJ_per_mol": -25, "log10_of_the_prefactor_of_exp(−ΔH/RT)_per_s": 2.4}}}, "species": [{"species": "AlHMe2", "name": "hydridodimethylaluminium (DMAH)", "formula": "C2H7Al", "spin": "singlet", "starts_relaxed": {"by the learned potential": 16, "by DFT, until clearly higher": 1}, "in_PBE0-D3(BJ)": {"bonds_to_the_centre": [{"ligand": "H", "count": 1, "distances_Å": {"Al–H": 1.593}, "bond_order": 0.9, "relaxed_force_constant_N_per_m": 203, "ligand's_intrinsic_charge_e": -0.25}, {"ligand": "Me", "count": 2, "distances_Å": {"Al–C": 1.953}, "bond_order": 0.84, "relaxed_force_constant_N_per_m": 229, "ligand's_intrinsic_charge_e": -0.39}], "angles_degrees": {"C–Al–C": [121], "C–Al–H": [119, 120]}, "centre's_charge_e": {"intrinsic": 1.03, "Bader": 2.27}, "dipole_moment_D": 0.67, "highest_filled_level_eV": -7.76, "orbital_gap_eV": 6.87, "zero_point_energy_kJ_per_mol": 201.6, "entropy_at_298_K_J_per_mol_K": 316, "strongest_harmonic_infrared_bands_[cm⁻¹,km/mol]": [[710, 130], [740, 80], [776, 264], [1216, 54], [1884, 245]], "atoms_Å": "Al 0.000 0.000 0.000; H -1.112 -0.915 -0.681; C -0.494 1.126 1.518; H -1.527 1.475 1.458; H 0.158 1.996 1.629; H -0.413 0.551 2.447; C 1.837 -0.031 -0.665; H 2.546 -0.225 0.146; H 2.001 -0.779 -1.443; H 2.112 0.944 -1.080"}}, {"species": "H2O", "name": "water", "formula": "H2O", "smiles": "O", "spin": "singlet"}, {"species": "AlMe2(OH)", "name": "hydroxodimethylaluminium", "formula": "C2H7AlO", "spin": "singlet", "starts_relaxed": {"by the learned potential": 24, "by DFT, until clearly higher": 1}, "in_PBE0-D3(BJ)": {"bonds_to_the_centre": [{"ligand": "Me", "count": 2, "distances_Å": {"Al–C": 1.945}, "bond_order": 0.82, "relaxed_force_constant_N_per_m": 237, "ligand's_intrinsic_charge_e": -0.39}, {"ligand": "OH", "count": 1, "distances_Å": {"Al–O": 1.705}, "bond_order": 0.83, "relaxed_force_constant_N_per_m": 384, "ligand's_intrinsic_charge_e": -0.51}], "angles_degrees": {"C–Al–C": [125], "C–Al–O": [115, 120]}, "centre's_charge_e": {"intrinsic": 1.29, "Bader": 2.36}, "dipole_moment_D": 1.3, "highest_filled_level_eV": -7.65, "orbital_gap_eV": 7.13, "zero_point_energy_kJ_per_mol": 221.9, "entropy_at_298_K_J_per_mol_K": 351, "strongest_harmonic_infrared_bands_[cm⁻¹,km/mol]": [[384, 100], [595, 86], [690, 71], [736, 205], [862, 154]], "atoms_Å": "Al 0.000 0.000 0.000; C 0.420 -0.835 -1.705; H -0.426 -1.391 -2.116; H 1.241 -1.550 -1.586; H 0.743 -0.100 -2.446; C -1.256 -0.716 1.313; H -1.785 0.070 1.856; H -2.001 -1.369 0.853; H -0.727 -1.316 2.061; O 0.852 1.438 0.336; H 0.747 1.933 1.144"}}, {"species": "H2", "name": "hydrogen", "formula": "H2", "smiles": "[H][H]", "spin": "singlet"}], "run_times": ["search over shapes, conformers and spins, with the learned potential OrbMol-v2, 4 runs (2 to 11 atoms): 10 to 36 s each on 4 vCPUs (AMD EPYC).", "PBE0-D3(BJ) relaxations and vibrations, in the DFT code, 4 runs (2 to 11 atoms): 3 to 28 s each on 4 vCPUs (AMD EPYC).", "single points in four functionals, with PBE0's charges and bond orders, in the DFT code, 5 runs (2 to 13 atoms): 10 to 46 s each on 4 vCPUs (AMD EPYC).", "CCSD(T) in a triple-zeta basis, and MP2 in a quadruple-zeta one, in the DFT code, 2 runs (10 to 11 atoms): 8 to 14 s each on 8 vCPUs (AMD EPYC).", "CCSD(T) in a triple-zeta basis, and MP2 in a quadruple-zeta one, in the DFT code, 2 runs (2 to 3 atoms): 3 s each on 4 vCPUs (AMD EPYC).", "search for the saddle point, with the learned potential OrbMol-v2 (13 atoms): 109 s on 4 vCPUs (AMD EPYC).", "PBE0-D3(BJ) saddle search and vibrations, in the DFT code (13 atoms): 21 s on 4 vCPUs (AMD EPYC).", "CCSD(T) in a triple-zeta basis, and MP2 in a quadruple-zeta one, in the DFT code (13 atoms): 17 s on 16 vCPUs (AMD EPYC)."]}